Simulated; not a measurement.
{"formula": "YFe3CoB", "space_group": "P6/mmm", "property": "Bader charges", "method": {"name": "r²SCAN, with Bader's analysis of the density", "program": "our DFT code", "known_error": "In our tests on over 100 crystals, our DFT code's and VASP's mean charges of an element differed by 0.01 e in the median, and by about 0.3 e at most, in perchlorates, where our DFT code's match a calculation with all the electrons."}, "notes": ["A Bader charge is not an oxidation state: in a salt it's usually smaller, and in an alloy it also counts how the atoms share the space.", "Our own script averages the atoms' charges, and gives any maximum of the density on a bond between two like atoms of a non-metal or metalloid to those atoms.", "Electrons between the atoms, as in an electride, count as an atom's unless the density has a maximum there.", "The remaining notes are on the crystal's structure and ground state.", "r²SCAN puts the magnetic metals Cr, Fe and Co too low in energy beside many of their compounds, so one that has been made can seem unstable, most of all where that element is among its competing phases.", "r²SCAN can give a metal moments that are too large, or that the real one lacks, and can choose the wrong order."], "values": {"mean_charges_e": {"Y": 1.66, "Fe": -0.05, "Co": -0.53, "B": -0.97}, "mean_basin_volumes_Å3": {"Y": 14.3, "Fe": 13.2, "Co": 14.7, "B": 10.3}}, "structure": {"cell": {"a": 5.095, "c": 7.022}, "sites": [["Y", "1a", 0, 0, 0], ["Y", "1b", 0, 0, 0.5], ["Fe", "6i", 0.5, 0, 0.2824], ["Co", "2c", "1/3", "2/3", 0], ["B", "2d", "1/3", "2/3", 0.5]], "relaxed_in": "r²SCAN", "starting_structure": "a calculated one from the Open Quantum Materials Database"}, "ground_state": {"method": "r²SCAN", "program": "our DFT code", "energy_above_hull_meV_per_atom": 81, "magnetic_order": "antiferromagnetic"}, "run_times": {"this_property": ["Our DFT code, r²SCAN single point with Bader charges (24 atoms, 400 k-points, spin-polarised): 51 s on 16 vCPUs (Intel Xeon)."]}}